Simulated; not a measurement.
{"formula": "BaO", "space_group": "Fm-3m", "property": "relaxed structure and ground state", "method": {"name": "LAK", "program": "VASP 6.6.1", "in_general": "The crystal is relaxed with density functional theory in VASP, a plane-wave PAW code, using LAK, a meta-GGA functional, with spin. DFT starts from a learned potential's guess (PET-MAD or PET-OMat) where that lies near the starting structure, and from the starting structure too where the guess goes far. A few collinear magnetic orders are tried wherever a moment survives, and the relaxation keeps the starting symmetry unless such an order lowers it. All this is at 0 K, for perfectly ordered crystals, without zero-point energy, spin–orbit coupling, a Hubbard U or long-range dispersion forces. VASP gives the energies, forces and stresses, and our own optimiser moves the atoms and the cell, with the stress corrected for the finite cutoff."}, "values": {"volume_Å3_per_atom": 21.99, "density_g_per_cm3": 5.79, "formation_energy_eV_per_atom": -2.748, "band_gap_eV": 2.51, "least_direct_gap_eV": 2.51, "magnetic_order": "none"}, "structure": {"cell": {"a": 5.604}, "sites": [["Ba", "4a", 0, 0, 0], ["O", "4b", 0.5, 0.5, 0.5]], "relaxed_in": "LAK", "starting_structure": "a measured one from the Crystallography Open Database", "before_relaxation": {"space_group": "Fm-3m", "cell": {"a": 5.523}, "sites": [["Ba", "4a", 0, 0, 0], ["O", "4b", 0.5, 0.5, 0.5]]}}, "measured": ["Measured at an unlisted temperature: a = 5.523 Å (Wyckoff, Crystal Structures, volume 1, 1963; COD 9008599). That cell is probably in the old kX units, and so may be 0.2% too short. The relaxed volume is 4.5% larger."], "notes_on_the_results": {"notes": ["Relaxed BaO: space group Fm-3m, 2 atoms in the primitive cell, 21.99 Å³ per atom, 5.79 g/cm³", "Neighbours: Ba has 6 O at 2.80 Å [BaO₆ octahedron]. O has 6 Ba at 2.80 Å. The shortest Ba–Ba distance is 3.96 Å.", "Formation energy: −2.748 eV per atom, from bcc Ba (space group Im-3m) and O₂ molecules.", "Magnetism: no moments survive from a start with parallel spins.", "Band gap (LAK): 2.51 eV, direct, at X."]}, "run_times": {"this_calculation": ["The learned potential PET-MAD, first guess at the structure, which DFT may not use (2 atoms): 9 s on 4 vCPUs (AMD EPYC).", "VASP, LAK single point, 2 runs (2 atoms): 18 s (432 k-points) and 24 s (5×5×5 k-mesh, spin-polarised, light settings) on 4 vCPUs (AMD EPYC).", "The learned potential PET-OMat, finite-difference Hessian to precondition DFT's relaxation (2 atoms): 11 s on 4 vCPUs (AMD EPYC).", "VASP, LAK relaxation (2 atoms, 5×5×5 k-mesh, 3 steps): 38 s on 4 vCPUs (AMD EPYC).", "VASP, LAK single point with band energies (2 atoms, 6×6×6 k-mesh, bands at 91 k-points): 53 s on 4 vCPUs (AMD EPYC).", "Together these used 10 vCPU-minutes."]}}